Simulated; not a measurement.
{"formula": "Sr2RhPdIn4", "space_group": "Amm2", "property": "Bader charges", "method": {"name": "r²SCAN, with Bader's analysis of the density", "program": "our DFT code", "known_error": "In our tests on over 100 crystals, our DFT code's and VASP's mean charges of an element differed by 0.01 e in the median, and by about 0.3 e at most, in perchlorates, where our DFT code's match a calculation with all the electrons."}, "notes": ["A Bader charge is not an oxidation state: in a salt it's usually smaller, and in an alloy it also counts how the atoms share the space.", "Our own script averages the atoms' charges, and gives any maximum of the density on a bond between two like atoms of a non-metal or metalloid to those atoms.", "Electrons between the atoms, as in an electride, count as an atom's unless the density has a maximum there."], "values": {"mean_charges_e": {"Sr": 1.35, "Rh": -1.17, "Pd": -1.09, "In": -0.11}, "mean_basin_volumes_Å3": {"Sr": 19.8, "Rh": 24.7, "Pd": 24.6, "In": 26.6}}, "structure": {"cell": {"a": 7.934, "b": 4.508, "c": 10.916}, "sites": [["Sr", "2a", 0, 0, 0], ["Sr", "2b", 0.5, 0, 0.1163], ["Rh", "2a", 0, 0, 0.2751], ["Pd", "2b", 0.5, 0, 0.8384], ["In", "4c", 0.1919, 0, 0.7145], ["In", "4c", 0.302, 0, 0.401]], "relaxed_in": "r²SCAN", "starting_structure": "a calculated one from the Open Quantum Materials Database"}, "ground_state": {"method": "r²SCAN", "program": "our DFT code", "energy_above_hull_meV_per_atom": 0, "magnetic_order": "none"}, "run_times": {"this_property": ["Our DFT code, r²SCAN single point with Bader charges (8 atoms, 480 k-points): 35 s on 4 vCPUs (AMD EPYC)."]}}